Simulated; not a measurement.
{"formula": "Ca8Mg2Ag", "space_group": "C2/m", "property": "relaxed structure and formation energy", "method": {"name": "r²SCAN", "program": "dft", "known_error": "On alloys and other crystals with few anions or none in our tests, it missed measured formation enthalpies by 0.05 eV per atom and volumes by 1.5% on average. Its competing phases and elements may have used any of our builds. Put on one zero, their energies agreed within 0.13 meV per atom in nine of ten, but about one magnetic run in fifty ended in another state."}, "notes": ["A learned potential took the relaxation's first steps, and DFT finished it. No distortion of lower symmetry was looked for, except any that an order of spins or orbitals brings, so the crystal may be unstable against one.", "The hull is built from a list of measured and predicted phases of these elements, in the same method. Most of those were relaxed by a learned potential and then loosely by DFT, which in a few left the potential's cell as it was.", "In our tests the cohesive energies of 22 transition metals missed by 0.4 eV per atom on average, and a compound carries its elements' errors in proportion.", "The states at the Fermi level are averaged over about 0.1 eV.", "A label such as Ca1 counts that element's sites, in the structure's order.", "The formation energy is relative to fcc Ca, hcp Mg and fcc Ag.", "Our list of phases has no other structure of this formula, so none was compared."], "values": {"formation_energy_eV_per_atom": -0.052, "energy_above_hull_meV_per_atom": 50, "cohesive_energy_eV_per_atom": 2.14, "band_gap_eV": 0.0, "states_at_fermi_level_per_eV_per_atom": 1.12, "unenhanced_sommerfeld_coefficient_mJ_per_K2_per_mol_of_atoms": 2.63, "density_g_per_cm3": 2.03, "volume_Å3_per_atom": 35.45, "magnetic_order": "none", "dimensions_of_bonding": 3, "is_polar": false, "nearest_neighbours_Å": {"Ca–Ag": 3.02, "Ca–Mg": 3.34}, "neighbours": {"Ca1": "1 Ag at 3.17 Å, 2 Mg at 3.64 Å and 8 Ca at 3.64 to 4.10 Å", "Ca2": "1 Ag at 3.02 Å, 3 Mg (1 at 3.38 and 2 at 3.53 Å) and 7 Ca at 3.70 to 4.01 Å", "Ca3": "3 Mg (1 at 3.35 and 2 at 3.61 Å) and 10 Ca at 3.70 to 4.32 Å [1 more Mg at 4.14 Å]", "Ca4": "1 Mg at 3.34 Å, 2 Ag at 3.37 Å and 10 Ca at 3.56 to 4.41 Å", "Mg": "9 Ca at 3.34 to 3.64 Å", "Ag": "8 Ca (2 at 3.02, 2 at 3.17 and 4 at 3.37 Å) [cube]"}, "lowest_mixture_of_other_formulas": [{"formula": "Ca4MgAg", "space_group": "F-43m", "share_of_atoms": 0.545, "formation_energy_eV_per_atom": -0.155, "structure_is_by_analogy": true}, {"formula": "Ca", "share_of_atoms": 0.318}, {"formula": "CaMg2", "space_group": "P6_3/mmc", "share_of_atoms": 0.136, "formation_energy_eV_per_atom": -0.131, "structure_is_from": "the Materials Project"}], "energy_above_that_mixture_meV_per_atom": 50}, "structure": {"cell": {"a": 19.272, "b": 5.72, "c": 7.444, "beta": 108.08}, "sites": [["Ca", "4i", 0.0952, 0, 0.4321], ["Ca", "4i", 0.1509, 0, 0.9562], ["Ca", "4i", 0.2965, 0, 0.7144], ["Ca", "4i", 0.4821, 0, 0.2206], ["Mg", "4i", 0.3178, 0, 0.2848], ["Ag", "2a", 0, 0, 0]], "relaxed_in": "r²SCAN", "before_relaxation": {"source": "a calculated one from the Alexandria database", "space_group": "C2/m", "cell": {"a": 19.366, "b": 5.635, "c": 7.465, "beta": 108.09}, "sites": [["Ca", "4i", 0.0955, 0, 0.4363], ["Ca", "4i", 0.1529, 0, 0.9578], ["Ca", "4i", 0.2964, 0, 0.7106], ["Ca", "4i", 0.4806, 0, 0.2201], ["Mg", "4i", 0.3176, 0, 0.284], ["Ag", "2a", 0, 0, 0]]}}, "notes_on_the_results": {"notes": ["No moments survive from a start with parallel spins. The first, coarse run had moments, which died in the relaxation."]}, "run_times": {"relaxation_and_ground_state": ["The learned potential PET-MAD, first guess at the structure, which DFT may not use (11 atoms): 13 s on 4 vCPUs (AMD EPYC).", "r²SCAN single point, 2 runs (11 atoms): 13 s (100 k-points, light settings) and 30 s (24 k-points, spin-polarised) on 4 vCPUs (AMD EPYC).", "r²SCAN single point (11 atoms, 100 k-points, spin-polarised, light settings): 15 s on 16 vCPUs (AMD EPYC).", "r²SCAN relaxation, 2 runs (11 atoms): 22 s (243 k-points, 4 steps) and 91 s (120 k-points, spin-polarised, 9 steps) on 16 vCPUs (AMD EPYC).", "r²SCAN single point with band energies (11 atoms, 144 k-points, bands at 164 k-points): 17 s on 16 vCPUs (AMD EPYC).", "Together these used 42 vCPU-minutes."]}}